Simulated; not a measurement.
{"conductor": "Ru (hcp)", "boundary": "(10-13)[1-210] symmetric tilt boundary", "disorientation_deg": 62, "guest": "Ta", "series": ["The resistance that guests add to the (10-13)[1-210] symmetric tilt boundary of Ru (hcp)", "The resistance that Ta adds to conductors' grain boundaries"], "method": "Landauer transmission at zero bias between two semi-infinite perfect crystals, from plane-wave PAW DFT in our DFT code, in r²SCAN, PBEsol and LAK (the meta-GGA of Lebeda, Aschebrock and Kümmel), all on one structure. The junction's potential comes from a slab of 78 atoms, with about 15 Å or more of each crystal, k-points that span 38 Å or more, a Gaussian smearing of 0.1 eV and no search for lower electronic states. Each crystal's potential comes from a bulk run of its own. The plane waves fade out smoothly around 450 eV in r²SCAN, 360 eV in PBEsol and 570 eV in LAK. The conductance per area, G, is averaged over the electrons' energies at 300 K, with the atoms at rest, and is summed over 1,262 inequivalent k-points in r²SCAN, which the program refined. With G₁ and G₂ the perfect crystals' ballistic conductances, the specific resistance is 1/G − (1/G₁ + 1/G₂)/2, a formula that takes the arriving electrons' directions to be randomised. 1 fΩ m² is 10⁻¹⁵ Ω m². Those sizes and methods are of the cell with 4.5 guests per nm². The clean boundary has the same cutoffs, in its own repeat.", "structure_found_by": "The clean boundary is flat, ordered and at 0 K. 1,768 trials on interatomic potentials, ranked by the learned potential PET-MAD, proposed its forms. r²SCAN relaxed the best in a periodic bicrystal, whose boundaries are about 13 Å apart, and this is the lowest that ended soundly, or the simplest that ties with it. It was then set between two perfect crystals at r²SCAN's lattice, which were held at the offset of that bicrystal's grains, and r²SCAN relaxed the 18 Å between them again, in a slab with about 7 Å or more of each. At 1.5 guests per nm², a learned potential proposed the guest's sites, r²SCAN relaxed 7 of them, and the lowest sound one was taken. Each denser cell starts from that site in a smaller repeat, with no new search, so it needn't be the lowest form at its coverage, and whether it would form wasn't calculated. Every cell was relaxed as a bicrystal with guests at one of its two boundaries, whose grains could part and slide, and then between perfect crystals as the clean one was. The guests are an ordered array, and not a random one. The dilute guest had no moment over 0.1 μB, so no cell has spin.", "tests": "On 15 ordered grain boundaries in 11 conductors, 25 Å of each crystal in the slab changed the resistance by at most 0.5%. Relaxing a region about 10 Å thicker around each of those boundaries changed its resistance by at most 2%. As a second code, SIESTA with TBtrans repeated 200 of our smaller ordered boundaries in PBEsol, on the same structures and by the same formula. Of those, 95 had a guest, and 183 were drawn at random. It gave no result on 2 more. Our DFT code's whole resistance differed from SIESTA's by a median 1.3%, and by at most 20%. In seven null tests, in which the guest was the host's own atom in a shaken supercell, the resistance came within 1.5% of the clean boundary's, and our margin for a real change is twice that. Without the refined run, what the guests add in the main method moved by a median 0.2% of the clean boundary's resistance, and by at most 3%, in 51 cells of 19 cases. A null test at copper's coherent twin was then 3.6% off, so without that run the margin is 7% at a boundary that reflects under a tenth.", "lab_check": "We found no usable measurement of what a known amount of an impurity adds to a boundary's resistance. On elemental metals' clean boundaries this method missed its lab check, as in earlier studies, since real polycrystals resisted up to several times as much.", "the_dilute_site": {"about": "In r²SCAN, PBEsol and RPBE, on r²SCAN's structures, scaled to each method's lattice, at a fixed length and at 0 K. A negative energy favours the boundary over the guest's lowest site in the bulk. In 20 tests, twice the area moved such an energy by about 0.04 eV on average (3 to 6% of the mean size), and by 0.2 eV at most. The lab check above isn't of these energies.", "sort": "in place of Ru", "distance_from_the_boundary's_plane_A": 0.0, "segregation_energy_eV": {"r²SCAN": -0.58, "PBEsol": -0.61, "RPBE": -0.54}}, "by_coverage": [{"guests_per_nm2": 1.5, "guests'_spacing_along_their_rows_and_between_those_A": [8.1, 8.2], "doubts": ["Some of these results are doubtful; see the notes after them."], "results": {"r²SCAN": {"specific_resistance_fOhm_m2": 0.383, "conductance_per_fOhm_m2": 1.053, "perfect_crystal's_ballistic_conductance_per_fOhm_m2": 1.76, "percent_of_channels_reflected": 40.3, "program's_estimate_of_the_k_sum's_error_in_the_conductance_percent": 0.8}, "PBEsol": {"specific_resistance_fOhm_m2": 0.383, "conductance_per_fOhm_m2": 1.049, "perfect_crystal's_ballistic_conductance_per_fOhm_m2": 1.75, "percent_of_channels_reflected": 40.2, "program's_estimate_of_the_k_sum's_error_in_the_conductance_percent": 0.8}, "LAK": {"specific_resistance_fOhm_m2": 0.387, "conductance_per_fOhm_m2": 1.051, "perfect_crystal's_ballistic_conductance_per_fOhm_m2": 1.77, "percent_of_channels_reflected": 40.7, "program's_estimate_of_the_k_sum's_error_in_the_conductance_percent": 0.9}}, "clean_boundary's_specific_resistance_fOhm_m2": {"r²SCAN": 0.319, "PBEsol": 0.32, "LAK": 0.319}, "added_resistance_fOhm_m2": {"r²SCAN": 0.065, "PBEsol": 0.063, "LAK": 0.069}, "added_as_percent_of_the_clean": {"r²SCAN": 20, "PBEsol": 20, "LAK": 22}, "agreement": "All 3 methods with a value have it raise the resistance, by 20% to 22%.", "in_r²SCAN": {"guest's_neighbours_within_1.25_times_its_shortest_bonds_A": {"Ru": [2.73, 2.73, 2.74, 2.74, 2.75, 2.75, 2.75, 2.75, 2.81, 2.81, 2.81, 2.81]}, "widening_over_the_clean_boundary_A": 0.03, "grains'_slide_from_the_start_A": 0.0, "largest_change_in_a_distance_under_3.5_A_from_the_start_A": 0.01, "guest's_Bader_charge_e": 1.41}, "notes_on_the_results": {"doubts": ["In r²SCAN and PBEsol and LAK this cell or the clean one lacks the second, refined self-consistent run, so their difference is less sure.", "In the transmission's longer slab r²SCAN leaves a force of 0.16 eV/Å on a relaxed atom."]}}, {"guests_per_nm2": 2.25, "guests'_spacing_along_their_rows_and_between_those_A": [5.4, 8.2], "doubts": ["Some of these results are doubtful; see the notes after them."], "results": {"r²SCAN": {"specific_resistance_fOhm_m2": 0.424, "conductance_per_fOhm_m2": 1.007, "perfect_crystal's_ballistic_conductance_per_fOhm_m2": 1.76, "percent_of_channels_reflected": 42.7, "program's_estimate_of_the_k_sum's_error_in_the_conductance_percent": 0.9}, "PBEsol": {"specific_resistance_fOhm_m2": 0.422, "conductance_per_fOhm_m2": 1.006, "perfect_crystal's_ballistic_conductance_per_fOhm_m2": 1.75, "percent_of_channels_reflected": 42.4, "program's_estimate_of_the_k_sum's_error_in_the_conductance_percent": 0.9}, "LAK": {"specific_resistance_fOhm_m2": 0.43, "conductance_per_fOhm_m2": 1.003, "perfect_crystal's_ballistic_conductance_per_fOhm_m2": 1.76, "percent_of_channels_reflected": 43.1, "program's_estimate_of_the_k_sum's_error_in_the_conductance_percent": 0.9}}, "clean_boundary's_specific_resistance_fOhm_m2": {"r²SCAN": 0.319, "PBEsol": 0.32, "LAK": 0.319}, "added_resistance_fOhm_m2": {"r²SCAN": 0.105, "PBEsol": 0.102, "LAK": 0.112}, "added_as_percent_of_the_clean": {"r²SCAN": 33, "PBEsol": 32, "LAK": 35}, "agreement": "All 3 methods with a value have it raise the resistance, by 32% to 35%.", "in_r²SCAN": {"guest's_neighbours_within_1.25_times_its_shortest_bonds_A": {"Ru": [2.7, 2.71, 2.74, 2.74, 2.76, 2.76, 2.76, 2.76, 2.8, 2.8, 2.8, 2.8]}, "widening_over_the_clean_boundary_A": 0.05, "grains'_slide_from_the_start_A": 0.0, "largest_change_in_a_distance_under_3.5_A_from_the_start_A": 0.08, "guest's_Bader_charge_e": 1.42}, "notes_on_the_results": {"doubts": ["In r²SCAN and PBEsol and LAK this cell or the clean one lacks the second, refined self-consistent run, so their difference is less sure.", "In the transmission's longer slab r²SCAN leaves a force of 0.14 eV/Å on a relaxed atom."]}}, {"guests_per_nm2": 4.5, "guests'_spacing_along_their_rows_and_between_those_A": [2.7, 8.2], "doubts": ["Some of these results are doubtful; see the notes after them."], "results": {"r²SCAN": {"specific_resistance_fOhm_m2": 0.497, "conductance_per_fOhm_m2": 0.9378, "perfect_crystal's_ballistic_conductance_per_fOhm_m2": 1.76, "percent_of_channels_reflected": 46.6, "program's_estimate_of_the_k_sum's_error_in_the_conductance_percent": 0.7}, "PBEsol": {"specific_resistance_fOhm_m2": 0.493, "conductance_per_fOhm_m2": 0.9392, "perfect_crystal's_ballistic_conductance_per_fOhm_m2": 1.75, "percent_of_channels_reflected": 46.3, "program's_estimate_of_the_k_sum's_error_in_the_conductance_percent": 0.7}, "LAK": {"specific_resistance_fOhm_m2": 0.509, "conductance_per_fOhm_m2": 0.9296, "perfect_crystal's_ballistic_conductance_per_fOhm_m2": 1.76, "percent_of_channels_reflected": 47.3, "program's_estimate_of_the_k_sum's_error_in_the_conductance_percent": 0.8}}, "clean_boundary's_specific_resistance_fOhm_m2": {"r²SCAN": 0.319, "PBEsol": 0.32, "LAK": 0.319}, "added_resistance_fOhm_m2": {"r²SCAN": 0.179, "PBEsol": 0.172, "LAK": 0.191}, "added_as_percent_of_the_clean": {"r²SCAN": 56, "PBEsol": 54, "LAK": 60}, "agreement": "All 3 methods with a value have it raise the resistance, by 54% to 60%.", "in_r²SCAN": {"guest's_neighbours_within_1.25_times_its_shortest_bonds_A": {"Ta": [2.7, 2.7], "Ru": [2.75, 2.75, 2.79, 2.79, 2.79, 2.79, 2.82, 2.82, 2.82, 2.82]}, "widening_over_the_clean_boundary_A": 0.1, "grains'_slide_from_the_start_A": 0.01, "largest_change_in_a_distance_under_3.5_A_from_the_start_A": 0.07, "guest's_Bader_charge_e": 1.14}, "notes_on_the_results": {"doubts": ["In r²SCAN and PBEsol and LAK this cell or the clean one lacks the second, refined self-consistent run, so their difference is less sure.", "In the transmission's longer slab r²SCAN leaves a force of 0.14 eV/Å on a relaxed atom."]}}], "the_boundary": {"about": "In r²SCAN, for the clean boundary in the periodic bicrystal. A bond joins atoms within 3.24 Å. An atom is disturbed if its neighbours lie, as a root mean square, over a tenth of the shortest bond from their places in either grain.", "lattice_constants_A": [2.704, 2.704, 4.262], "energy_J_m2": 0.772, "excess_volume_A3_per_A2": 0.11, "repeat's_area_A2": 22.2, "the_boundary's_plane_is": "a mirror", "disturbed_atoms_per_nm2": 18.0, "net_bonds_missing_per_nm2": 4.5, "shortest_distances_A": {"bicrystal": {"Ru–Ru": 2.51}, "bulk": {"Ru–Ru": 2.64}}}, "structure_at_4.5_guests_per_nm2": {"guest's_place_among_the_atoms_between_counted_from_0": 15, "repeat_in_the_plane_A": [[2.7041, 0.0, 0.0], [-1.3521, 8.2173, 0.0]], "lower_crystal": {"fills_the_heights_below_A": 4.31, "vectors_A": [[-2.7041, 0.0, 0.0], [1.3521, -8.2173, 0.0], [-1.3521, 2.0022, 1.2147]], "atoms_A": [["Ru", -0.676, 5.333, 6.234], ["Ru", 0.676, 4.895, 8.461]]}, "atoms_between_A": [["Ru", 0.676, 7.093, 4.817], ["Ru", 0.676, 3.321, 5.023], ["Ru", 0.676, 0.886, 6.033], ["Ru", -0.676, 5.322, 6.231], ["Ru", 2.028, 2.888, 7.252], ["Ru", 0.676, 7.339, 7.435], ["Ru", 0.676, 4.887, 8.445], ["Ru", 0.676, 1.106, 8.666], ["Ru", -0.676, 6.876, 9.646], ["Ru", 2.028, 3.114, 9.922], ["Ru", 2.028, 0.68, 10.869], ["Ru", 0.676, 5.132, 11.117], ["Ru", 0.676, 2.67, 12.139], ["Ru", -0.676, 7.156, 12.248], ["Ru", 2.028, 0.871, 13.527], ["Ta", -0.676, 4.717, 13.527], ["Ru", -0.676, 7.156, 14.806], ["Ru", 0.676, 2.671, 14.915], ["Ru", 0.676, 5.132, 15.936], ["Ru", 2.028, 0.68, 16.184], ["Ru", 2.028, 3.114, 17.132], ["Ru", -0.676, 6.876, 17.407], ["Ru", 0.676, 1.107, 18.388], ["Ru", 0.676, 4.887, 18.609], ["Ru", 0.676, 7.34, 19.618], ["Ru", 2.028, 2.888, 19.802], ["Ru", -0.676, 5.322, 20.823], ["Ru", 0.676, 0.886, 21.021], ["Ru", 0.676, 3.322, 22.031], ["Ru", 0.676, 7.093, 22.237]], "upper_crystal": {"fills_the_heights_above_A": 22.743, "vectors_A": [[2.7041, 0.0, 0.0], [-1.3521, 8.2173, 0.0], [1.3521, -2.0022, 1.2147]], "atoms_A": [["Ru", 0.676, 4.895, 18.593], ["Ru", -0.676, 5.333, 20.82]]}}, "run_times": ["r²SCAN relaxation between two leads, in our DFT code (54 atoms): 9 s on one H200.", "r²SCAN relaxation of a bicrystal and its third vector, in our DFT code, 4 runs (88 to 132 atoms): 27 to 282 s each on 32 vCPUs (AMD EPYC, AMD EPYC 9755).", "r²SCAN relaxation between two leads, in our DFT code, 3 runs (54 to 162 atoms): 137 to 980 s each on 32 vCPUs (AMD EPYC 9755, Intel Xeon).", "r²SCAN transmission in our DFT code, 4 runs (78 to 234 atoms): 558 to 3,775 s each on 32 vCPUs (AMD EPYC, AMD EPYC 9755, Intel Xeon).", "PBEsol transmission in our DFT code, 3 runs (78 to 234 atoms): 1,230 to 5,513 s each on 32 vCPUs (Intel Xeon).", "LAK transmission in our DFT code, in which at least one calculation stopped for want of memory (234 atoms): 736 s on 32 vCPUs (Intel Xeon).", "LAK transmission in our DFT code, 4 runs (78 to 234 atoms): 797 to 4,321 s each on 32 vCPUs (AMD EPYC, AMD EPYC 9755, Intel Xeon).", "PBEsol transmission in our DFT code (78 atoms): 48 s on one H100.", "r²SCAN relaxation of a bicrystal and its third vector, in our DFT code, 2 runs (44 atoms): 54 to 130 s each on 16 vCPUs (AMD EPYC 9755, Intel Xeon)."]}